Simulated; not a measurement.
{"formula": "PtS2", "space_group": "P-3m1", "property": "the optical frequencies, with the atoms that move in each", "method": {"name": "lattice dynamics at Γ, starting from the crystal as relaxed in r²SCAN-L", "program": "VASP 6.6.1", "run_in": "r²SCAN-L", "as_run": ["VASP calculated the vibrations at Γ from displacements in r²SCAN-L, for the relaxed crystal."], "in_general": "The harmonic frequencies at the zone centre of the primitive cell are calculated in the ground state's own method and magnetic order, for a metal or an insulator. They leave out the longitudinal shift, anharmonicity and the rest of the zone, so they can't show that a crystal is stable. Against 15 or more crystals' measurements, r²SCAN's and HSE06's highest frequency was typically 2 or 3% off, more if soft. Our DFT code gives the force constants, or VASP the forces on displaced atoms, from which our own scripts take them. The scripts impose the crystal's symmetry and the acoustic sum rule, and find the modes."}, "notes": ["VASP calculated the vibrations at Γ from displacements in r²SCAN-L, for the relaxed crystal."], "values": {"lowest_optical_vibration_at_Γ_in_cm⁻¹": 288, "highest_vibration_at_Γ_without_the_longitudinal_shift_in_cm⁻¹": 329}, "structure": {"cell": {"a": 3.564, "c": 5.57}, "sites": [["Pt", "1a", 0, 0, 0], ["S", "2d", "1/3", "2/3", 0.2233]], "relaxed_in": "r²SCAN-L", "starting_structure": "a measured one from the Crystallography Open Database"}, "notes_on_the_results": {"notes": ["Optical vibrations at Γ in cm⁻¹, each with the element that has the largest share of its kinetic energy: 288 (×2, 100% S), 302 (×2, 75% S), 318 (75% S), 329 (100% S). In a polar crystal these are the transverse frequencies.", "Each element's frequency in cm⁻¹, if one of its atoms moved in every primitive cell, all in step, with the other atoms held, as a root mean square over sites and directions: Pt 153 and S 285. That leaves out the forces between an atom and its own copies, the nearest 3.6 Å away, so an atom that moved alone could be far faster. The root mean square of all the frequencies at Γ, with the three acoustic ones as zero, is 249 cm⁻¹."]}, "run_times": {"this_calculation": ["VASP, r²SCAN-L forces in one displaced cell for Γ phonons, 3 runs (3 atoms, 450 k-points): 51 to 52 s each on 16 vCPUs, summing to 2.6 min."]}}